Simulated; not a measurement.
{"formula": "Ti7WN8", "space_group": "Fm-3m", "property": "orbital make-up of the electronic states", "method": {"name": "r²SCAN, with Löwdin's projections of the states", "program": "our DFT code", "known_error": "In our tests on 61 crystals, our DFT code and VASP agreed within 0.05 eV on a centre and 1 point on a share nine times in ten, but another choice of orbitals often changes a share by 10 to 60% of itself, and typically moves a centre by 0.1 eV, or by 0.3 for an early metal's d and 0.7 for a metal's p."}, "notes": ["Our DFT code projects the states on free atoms' orbitals, made orthogonal by Löwdin's method, and our own script averages over energy, so counts and shares are approximate.", "A shell's centre is the mean energy of the middle 80% of its filled states, over all its element's atoms, and its marks are the means around their 10% and 90% points. Its count includes its share of the bonds, so a formally empty shell has one too.", "What a shell has below the lowest energy that is counted, as in the 2s bands of N, O and F, is left out, so its count can be short.", "Energies are from the Fermi level, and states are counted down to −12 eV. A shell may have gaps between its marks, so its centre is a mean and needn't be a level. Weight in a distant band can pull a mark far out, and the centre too.", "Densities of states are of both spins, and are converged to about 5%, except beside narrow peaks and in dips. Those at the Fermi level are averaged over about 0.1 eV, so beside a steep edge they take in its tail.", "The rest of the states lies in shells that aren't named, such as most elements' outer s, or in no orbital, as between the atoms. Most metals' empty p shells aren't projected on, so their neighbours' counts and shares take in part of that weight.", "These states are calculated without spin–orbit coupling, which would split W 5d."], "structure": {"cell": {"a": 8.484}, "sites": [["Ti", "4a", 0, 0, 0], ["Ti", "24d", 0, 0.25, 0.25], ["W", "4b", 0.5, 0.5, 0.5], ["N", "8c", 0.25, 0.25, 0.25], ["N", "24e", 0.247, 0, 0]], "relaxed_in": "r²SCAN", "starting_structure": "an ordered model of a disordered alloy, made by putting other elements into a structure from the Materials Project or the Crystallography Open Database and relaxing it with the learned potential PET-OMat"}, "values": {"filled_shells": {"Ti 3d": {"electrons_per_atom": 2.5, "centre_eV": -4.14, "lower_mark_eV": -7.2, "upper_mark_eV": -0.4}, "W 5d": {"electrons_per_atom": 4.2, "centre_eV": -4.47, "lower_mark_eV": -7.7, "upper_mark_eV": -0.5}, "N 2p": {"electrons_per_atom": 4.2, "centre_eV": -5.84, "lower_mark_eV": -7.6, "upper_mark_eV": -3.7}}, "states_at_the_fermi_level_per_eV_per_atom": 0.41, "mean_states_per_eV_per_atom_in_ranges_from_the_fermi_level": {"−1.5 to 0 eV": 0.31, "−0.3 to 0 eV": 0.42, "0 to 0.3 eV": 0.42, "0 to 1.5 eV": 0.7}, "shares_at_the_fermi_level_percent": {"Ti 3d": 71, "N 2p": 14, "W 5d": 12, "the rest": 2}, "states_at_the_fermi_level_per_eV_per_atom_of_its_element": {"Ti 3d": 0.67, "W 5d": 0.82, "N 2p": 0.11}}, "ground_state": {"method": "r²SCAN", "program": "our DFT code", "energy_above_hull_meV_per_atom": 53, "magnetic_order": "none"}, "notes_on_the_results": {"notes": ["Within 1.5 eV of the Fermi level the density of states, per eV and atom and averaged over about 0.1 eV, is highest (1.30) at the upper end of that range. Within 1.5 eV of the Fermi level it is lowest (0.20) at the lower end of that range."]}, "run_times": {"this_property": ["Our DFT code, r²SCAN single point with density of states (16 atoms, 7×7×7 k-mesh, 14×14×14 k-mesh for the density of states): 13 s on 16 vCPUs (Intel Xeon)."]}}